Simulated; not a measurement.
{"step": "MoH2(Cp)* → MoH2* + (Cp)*", "abbreviations": {"Cp": "cyclopentadienyl, C5H5"}, "face": "Mo(111)", "about": "Part of a network of reactions for the thermal atomic layer deposition of Mo on itself. The slab was cut from the crystal at rev-vdW-DF2's lattice (a = 3.149 Å), and is 9.7 Å thick, with its lowest 50% of atoms held. In rev-vdW-DF2 its surface energy is 8% above that of the lowest face that was tried, (110). In rev-vdW-DF2's tests of this slab with Cl, CO and an adatom, a finer k-mesh than the energies' moved an energy of adsorption by up to 0.03 eV (1.5%), a wider cell (where the site was the same) by 0.010 eV (0.6%), and more held layers by 0.06 eV (3.7%), where the percentages are of those energies' mean size.", "method": "Plane-wave PAW DFT in our DFT code. rev-vdW-DF2 made the structures and vibrations, from starts that learned potentials proposed, and r²SCAN+rVV10, optB88-vdW and RPBE are single points on those structures. optB88-vdW is close kin to rev-vdW-DF2, so their agreement shows little, and RPBE has no dispersion, so it binds large fragments too weakly. A star marks what is adsorbed. Each fragment is alone in its cell on a clean face, where a film that grows is crowded and rough. Energies are electronic, with no zero-point energy unless they say so. The slab is Mo84, with its lowest 42 atoms held, in a cell of 1.20 nm² by 27.5 Å, with a dipole correction. Its k-mesh is 2×2 shifted for structures and 3×3 shifted for energies, which are extrapolated from a Gaussian smearing of 0.2 eV. Each energy had a search for lower electronic states. rev-vdW-DF2's also tested for a magnet, and the other methods have spin only where it found one. Wavenumbers are with the slab held still, so by the reduced mass the stretch of a bond to one of its atoms is too low, by up to about half where that atom is much the lighter. Reactants and products are each at their lowest found, and apart, from runs that aren't among those timed here. Atoms count as bonded within 1.22 times the sum of their covalent radii plus 0.1 Å, and hollows of different stacking aren't told apart.", "search": "The learned potential PET-MAD began 64 scans, and refined the lowest, which it also tried at 24 other places. Another learned potential climbed from 32 copies of the lowest tops. DFT tried 3 of the lowest paths, and a lower one may exist. Moves between sites and conformers are taken to be faster than the step. One calculator jumped between all these structures, which is the likely cause of any warning on its trajectory's energy.", "known_errors": ["Against 15 barriers of small molecules on Ru, Rh, Ir and NiAl, derived from measurements (three are those of functionals that match molecular beams, one of them RPBE), the mean absolute error was 0.41 eV (46% of the mean size) in rev-vdW-DF2, 0.50 (55%) in r²SCAN+rVV10, 0.35 (39%) in optB88-vdW and 0.16 (18%) in RPBE. On average rev-vdW-DF2 put the 7 from the gas 0.56 eV (77%) too low, the 5 splittings on the surface 0.29 eV (31%) too low and the 3 recombinations 0.28 eV (22%) too high. In rev-vdW-DF2, 29 differences between them of over 0.2 eV (0.87 on average) were 58% off, and 86% had the right sign. So rev-vdW-DF2 missed our pass mark (0.2 eV and 25%, with differences under 50% off and 85% right in sign). RPBE met it. Trends between faces are barely tested. No measured case had a halogen, a precursor or a large ligand, or was on Mo or a silicide.", "In all 26 whole reactions that were checked against tabulated enthalpies (of metal halides, carbonyls and RuO₄), all four methods put the way from the gaseous precursor to the film too far uphill, by a mean 1.6 to 1.9 eV a molecule (47% to 57% of the mean size). Their spread doesn't show this error, and how it's shared among the steps is unknown.", "A random 162 steps were searched again on PET-MAD alone, about three times as hard and from another seed. In rev-vdW-DF2 its top was over 0.1 eV lower (about 14% of a typical barrier) in 24, and that much higher in 11. Only 10 of the lower ones were converged saddles that lead to the products, and those were at most 0.5 eV lower.", "As a test of the program alone, VASP made r²SCAN+rVV10 single points on the same structures for 1099 steps of smaller fragments without spin. Its barriers differed from our DFT code's by a mean 0.004 eV (0.6% of their mean size), and by at most 0.03."], "outcome": "The top is a saddle that was converged on DFT's forces, with a negative curvature along its mode. DFT relaxations from its two sides gave the structures before and after it. Those could stop at 0.05 eV/Å, so either may be a shelf and no true minimum.", "top_above_the_reactants_eV": {"rev-vdW-DF2": 0.86, "r²SCAN+rVV10": 0.89, "optB88-vdW": 0.9, "RPBE": 1.24, "range": "0.38 eV, 39% of their mean size (0.04 eV without RPBE)"}, "reaction_energy_eV": {"rev-vdW-DF2": 0.04, "r²SCAN+rVV10": 0.07, "optB88-vdW": -0.01, "RPBE": 0.17, "range": "0.18 eV, of values near zero (0.08 eV without RPBE)", "signs": "too near zero to tell"}, "rates": {"about": "By transition-state theory, at kT/h over the highest in free energy of the top and the two sides, with no tunnelling, diffusion or count of equivalent paths. Where two fragments meet, a constant is per site, and is to be multiplied by both coverages. The adsorbate's atoms vibrate harmonically on a rigid slab, with imaginary modes and those under 50 cm⁻¹ raised to that, which understates the entropy of what is loosely bound.", "°C": [200, 300, 400], "forward": {"rev-vdW-DF2_zero_point_change_to_the_top_eV": -0.17, "rev-vdW-DF2_prefactor_over_the_top_at_300_°C_per_s": "1.5e+12", "log10_rate_constant_per_s": {"rev-vdW-DF2": [4.8, 6.1, 7.1], "r²SCAN+rVV10": [4.4, 5.9, 6.9], "optB88-vdW": [4.3, 5.7, 6.8], "RPBE": [0.7, 2.7, 4.2], "range": [4.1, 3.4, 2.9], "range_without_RPBE": [0.5, 0.4, 0.3]}}, "backward": {"rev-vdW-DF2_zero_point_change_to_the_top_eV": -0.14, "rev-vdW-DF2_prefactor_over_the_top_at_300_°C_per_s": "1.3e+12", "log10_rate_constant_per_s": {"rev-vdW-DF2": [4.9, 6.2, 7.1], "r²SCAN+rVV10": [4.9, 6.2, 7.1], "optB88-vdW": [3.9, 5.4, 6.4], "RPBE": [2.2, 3.9, 5.2], "range": [2.7, 2.3, 1.9], "range_without_RPBE": [1.0, 0.8, 0.7]}}}, "in_rev-vdW-DF2": {"apart": {"MoH2(Cp)*": "Mo to 7 Mo; H to 2 Mo (×2)", "MoH2*": "Mo to 7 Mo; H to 2 Mo; H to 1 Mo", "(Cp)*": "C to 1 Mo (×5)"}, "along_the_path": {"before": {"eV_against_the_top_on_the_structures_mesh": -0.54, "parting_Mo1–C6_Å": 2.49, "bonded": "Mo to 7 Mo; C to 1 Mo (×5); H to 2 Mo (×2)"}, "top": {"eV_against_the_top_on_the_structures_mesh": 0.0, "parting_Mo1–C6_Å": 3.19, "bonded": "Mo to 7 Mo; C to 2 Mo (×2); C to 1 Mo (×3); H to 1 Mo; H to 2 Mo (×2)"}, "after": {"eV_against_the_top_on_the_structures_mesh": -0.19, "parting_Mo1–C6_Å": 3.57, "bonded": "Mo to 7 Mo; C to 2 Mo (×2); H to 1 Mo (×2); C to 1 Mo (×3); H to 2 Mo (×2)"}}, "at_the_top": {"bonds_to_the_slab_Å": {"Mo1–Mo(s)": [2.38, 2.69, 2.71, 2.73, 3.0, 3.02, 3.05], "C2–Mo(s)": [2.47, 2.59], "C4–Mo(s)": [2.36], "C6–Mo(s)": [2.32], "C8–Mo(s)": [2.35], "C10–Mo(s)": [2.45, 2.59], "H11–Mo(s)": [2.16], "H12–Mo(s)": [1.97, 2.04], "H13–Mo(s)": [1.99, 2.02]}, "own_bonds_Å": {"C2–C4": 1.46, "C4–C6": 1.43, "C6–C8": 1.43, "C2–C10": 1.47, "C8–C10": 1.47, "Mo1–H12": 2.06, "Mo1–H13": 2.03}, "bader_charge_e": -1.45, "bader_charges_e": {"Mo1": 0.21, "C2": -0.23, "C4": -0.14, "C6": -0.14, "C8": -0.14, "C10": -0.24}, "work_function_eV": {"clean": 4.27, "with_it": 3.89}, "d_band_centre_of_the_bonded_atoms_when_clean_eV": -0.17, "largest_move_of_a_slab_atom_Å": 0.27, "wavenumbers_cm-1": "100i 60 121 134 143 202 210 269 322 529 542 634 685 726 730 759 766 786 803 827 851 855 877 979 1014 1018 1041 1047 1104 1149 1211 1282 1352 1359 2622 2703 3074 3135 3137", "structure_Å": "Mo1 0.00 0.00 0.84; C2 -3.61 -3.10 1.63; H3 -4.66 -3.40 1.90; C4 -3.07 -1.86 2.16; H5 -3.68 -0.98 2.39; C6 -1.72 -2.07 2.56; H7 -1.11 -1.39 3.16; C8 -1.33 -3.37 2.12; H9 -0.38 -3.86 2.33; C10 -2.51 -4.07 1.59; H11 -2.65 -5.15 1.89; H12 -1.73 1.07 1.15; H13 0.78 1.85 1.14; Mo(s) 0.00 -0.01 -1.54; Mo(s) 0.88 -2.45 -0.68; Mo(s) 1.74 2.02 -0.63; Mo(s) -2.56 0.54 -0.64; Mo(s) -1.71 -2.01 0.24; Mo(s) 2.57 -0.49 0.07; Mo(s) -0.81 2.46 0.12; Mo(s) -3.35 -3.88 -0.70; Mo(s) -2.43 -6.30 0.08"}}, "run_times": ["a search for a fragment's poses with the learned potential PET-MAD (97 atoms): 898 s on 16 vCPUs (Intel Xeon).", "a search for a step's saddles with the learned potential PET-MAD (97 atoms): 3,517 s on 16 vCPUs (Intel Xeon).", "rev-vdW-DF2 search for a saddle and its ends in our DFT code, with the learned potential PET-MAD choosing the steps (97 atoms): 1,744 s on 16 vCPUs (Intel Xeon).", "rev-vdW-DF2 relaxation of a slab in our DFT code (84 atoms): 71 s on 16 vCPUs (Intel Xeon).", "rev-vdW-DF2 single point on a slab in our DFT code, with a search for lower electronic states, 3 runs (84 to 97 atoms): 73 to 595 s each on 16 vCPUs (AMD EPYC, Intel Xeon).", "r²SCAN+rVV10 single point on a slab in our DFT code, with a search for lower electronic states, 2 runs (84 to 97 atoms): 220 to 514 s each on 16 vCPUs (AMD EPYC, Intel Xeon).", "optB88-vdW single point on a slab in our DFT code, with a search for lower electronic states, 2 runs (84 to 97 atoms): 70 to 94 s each on 16 vCPUs (AMD EPYC).", "RPBE single point on a slab in our DFT code, with a search for lower electronic states, 2 runs (84 to 97 atoms): 80 to 94 s each on 16 vCPUs (AMD EPYC).", "searches for saddles and their ends with a learned potential, and not DFT (97 atoms): 30 s on one shared H100.", "rev-vdW-DF2 force constants of an adsorbate by finite differences in our DFT code, 3 runs (97 atoms): 778 to 1,619 s each on 16 vCPUs (Intel Xeon)."]}